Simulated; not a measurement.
{"formula": "Mg2Cd3TeS4", "space_group": "I-4m2", "property": "surface energy and band edges", "of": {"face": "(1 0 1)", "terminations": ["Cd, with S at 0.21 Å, Cd at 0.78 Å and S at 0.99 Å beneath it as cut", "S, with Mg at 0.18 Å and S at 0.78 Å beneath it as cut"]}, "method": {"name": "r²SCAN+rVV10 on a slab", "program": "dft"}, "notes": ["The cut breaks 3.3 Cd–S (2.55 Å), 3.3 Mg–S (2.46 Å) and 1.6 Cd–Te (2.77 Å) bonds per nm², for the two new faces together.", "The slab's two sides differ, so its energy and stress are their means, and any pair of numbers is in the order of the terminations.", "The slab is bare and stoichiometric. A learned potential (PET-OMat) chose its cut.", "The values leave out spin–orbit coupling.", "The remaining notes are on the crystal's structure and ground state.", "The gap in r²SCAN+rVV10 is typically 20 to 30% too narrow, by our tests."], "caution": "Some of these results are doubtful; see the notes after them.", "structure": {"cell": {"a": 4.211, "c": 28.906}, "sites": [["Mg", "4e", 0, 0, 0.4066], ["Cd", "2a", 0, 0, 0], ["Cd", "4e", 0, 0, 0.1875], ["Te", "2c", 0, 0.5, 0.25], ["S", "4f", 0, 0.5, 0.0495], ["S", "4f", 0, 0.5, 0.6375]], "relaxed_in": "r²SCAN+rVV10", "starting_structure": "a calculated one, made by putting other elements into a structure from the Materials Project or the Crystallography Open Database and relaxing it with the learned potential PET-OMat", "slab": {"atoms": 50, "thickness_A": 20.8, "surface_cell": {"a": 4.21, "b": 14.76, "gamma": 98.2}}}, "values": {"mean_surface_energy_J_per_m2": null, "ionisation_energy_eV": null, "electron_affinity_eV": null}, "ground_state": {"method": "r²SCAN+rVV10", "program": "dft", "energy_above_hull_meV_per_atom": 51, "magnetic_order": "none"}, "notes_on_the_results": {"notes": ["As cut, the slab seems to have an electric field inside, from a polar cut or from charge that passes between its sides, and it wasn't relaxed. Another termination of this face needn't have one. Such a field tilts a slab's levels, and makes its energy depend on its thickness. So its figures are unreliable, and none is given as a value."], "on_the_method": {"known_error": "None applies, since it gives no value."}}, "run_times": {"this_property": ["The learned potential PET-OMat, first guess at the structure, which DFT may not use (10 atoms): 9 s on 4 vCPUs (AMD EPYC).", "The learned potential PET-OMat, screening and relaxations of candidate slabs, 4 runs (at most 128 atoms): from 29 s (1 face) to 7.7 min (14 faces) on 16 vCPUs, summing to 10 min.", "r²SCAN+rVV10 relaxation in a fixed cell (50 atoms, 3 k-points, cell with vacuum, 5 steps): 5 s on one H100 GPU.", "r²SCAN+rVV10 relaxation in a fixed cell, 5 runs (cell with vacuum): from 17 s (40 atoms, 9 k-points, 4 steps) to 83 s (80 atoms, 4 k-points, 5 steps) on 16 vCPUs (AMD EPYC), summing to 3.5 min.", "r²SCAN+rVV10 single point, 9 runs: from 7 s (10 atoms, 48 k-points) to 3.4 min (80 atoms, 4 k-points, cell with vacuum) on 4 vCPUs, summing to 10 min.", "r²SCAN+rVV10 single point, 9 runs: from 17 s (20 atoms, 75 k-points) to 57 s (80 atoms, 5 k-points, cell with vacuum) on 16 vCPUs, summing to 5.0 min.", "r²SCAN+rVV10 single point, 4 runs: from 6 s (20 atoms, 500 k-points) to 8 s (50 atoms, 52 k-points, cell with vacuum) on one H100 GPU, summing to 27 s.", "r²SCAN+rVV10 single point with band energies, 3 runs (cell with vacuum): from 79 s (40 atoms, 25 k-points, bands at 28 k-points) to 4.7 min (80 atoms, 5 k-points, bands at 15 k-points) on 16 vCPUs (AMD EPYC), summing to 9.1 min.", "r²SCAN+rVV10 single point with band energies, 2 runs (10 atoms, bands at 1 k-point): 7 s (25 k-points) and 16 s (81 k-points) on 4 vCPUs.", "HSE06 single point with band energies (10 atoms, 81 k-points, bands at 1 k-point): 59 s on 16 vCPUs (AMD EPYC).", "HSE06 single point (50 atoms, 3 k-points, cell with vacuum): 16 min on 32 vCPUs (AMD EPYC).", "HSE06 single point, 2 runs (cell with vacuum): 3.6 min (20 atoms, 9 k-points) and 25 min (50 atoms, 3 k-points) on 16 vCPUs (AMD EPYC).", "Together these used 25 vCPU-hours and 33 s of an H100.", "These runs were for 6 cuts of its faces together."]}}